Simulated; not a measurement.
{"formula": "LaCo2As2", "space_group": "I4/mmm", "property": "surface energy and work function", "of": {"face": "(0 0 1)", "termination": "half a plane of La, with As at 1.46 Å beneath it as cut"}, "method": {"name": "r²SCAN on a slab", "program": "dft", "known_error": "In our r²SCAN tests on four faces of Fe and Ni, work functions were 0.25 to 1.0 eV too low, and Fe's mean surface energy matched measurement; other magnets' are untested."}, "notes": ["Those differ slightly, which adds to the error of any difference between the runs, and can by itself fail a check.", "The slab was started in the crystal's magnetic order, and no other was tried at the face.", "The surface stress is rough: in our test on one face of a metal, it went from 0.8 to 1.9 N/m with the mesh and the thickness.", "The moments are sizes, for each element's outermost atoms, however deep those lie. Each is within a sphere whose radius is about 0.4 of its atom's shortest bond, so a change in that bond at the face changes the value by that alone.", "The cut leaves half of one plane on each side, and a face that ends in a whole plane can have very different values.", "The cut breaks 24.1 La–As (3.23 Å) and 24.1 La–Co (3.30 Å) bonds per nm², for the two new faces together.", "The slab is bare and stoichiometric. A learned potential (PET-OMat) chose its cut and starting positions, from which r²SCAN relaxed it. A reconstruction may have been missed, and no other thickness was tried.", "The remaining notes are on the crystal's structure and ground state.", "r²SCAN puts the magnetic metals Cr, Fe and Co too low in energy beside many of their compounds, so one that has been made can seem unstable, most of all where that element is among its competing phases.", "r²SCAN can give a metal moments that are too large, or that the real one lacks, and can choose the wrong order."], "caution": "The crystal's structure or ground state is in some doubt; see the notes after the results.", "structure": {"cell": {"a": 4.075, "c": 10.39}, "sites": [["La", "2a", 0, 0, 0], ["Co", "4d", 0, 0.5, 0.25], ["As", "4e", 0, 0, 0.359]], "relaxed_in": "r²SCAN", "starting_structure": "a calculated one from the Materials Project", "slab": {"atoms": 20, "thickness_A": 10.4, "surface_cell": {"a": 4.08, "b": 8.15, "gamma": 90.0}}}, "values": {"surface_energy_J_per_m2": 1.0, "work_function_eV": 2.11, "tensile_surface_stress_averaged_over_directions_N_per_m": 0.6, "outer_atoms_move_out_from_slab_middle_A": {"La": -0.43}, "moment_within_spheres_of_topmost_atoms_μB": {"Co": {"least": 0.95, "greatest": 1.7}}, "their_moment_within_spheres_in_the_crystal_μB": {"Co": 1.04}}, "ground_state": {"method": "r²SCAN", "program": "dft", "energy_above_hull_meV_per_atom": 59, "magnetic_order": "ferromagnetic"}, "notes_on_the_results": {"notes": ["Another cut of this face gives 1.05 J/m², as the mean of its two sides.", "The remaining notes are on the crystal's structure and ground state.", "Learned potentials relaxed some other structures of this formula and put them higher, and DFT didn't calculate them, so one may still be lower."]}, "run_times": {"this_property": ["The learned potential PET-OMat, first guess at the structure, which DFT may not use (5 atoms): 9 s on 4 vCPUs (Intel Xeon).", "The learned potential PET-OMat, screening and relaxations of candidate slabs, 3 runs (at most 96 atoms): from 20 s (1 face) to 83 s (12 faces) on 16 vCPUs (Intel Xeon), summing to 2.3 min.", "r²SCAN relaxation in a fixed cell, 3 runs (spin-polarised, cell with vacuum): from 21 s (10 atoms, 81 k-points, 4 steps) to 3.5 min (20 atoms, 45 k-points, 11 steps) on 16 vCPUs (AMD EPYC), summing to 6.3 min.", "r²SCAN single point, 10 runs (spin-polarised): from 17 s (10 atoms, 196 k-points, cell with vacuum) to 1.9 min (10 atoms, 1,274 k-points) on 16 vCPUs (AMD EPYC), summing to 11 min.", "r²SCAN relaxation in a fixed cell, 2 runs (spin-polarised, cell with vacuum): 4.5 min (15 atoms, 81 k-points, 4 steps) and 28 min (30 atoms, 36 k-points, 9 steps) on 16 vCPUs (AMD EPYC).", "Together these used 14 vCPU-hours.", "These runs were for 5 cuts of its faces together."]}}